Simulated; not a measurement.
{"formula": "Ga2AsP", "space_group": "P-4m2", "property": "core-level binding energy in X-ray photoemission", "of": {"line": "As 3d5/2"}, "method": {"name": "HSE06 without the valence electrons' spin–orbit coupling, with a core electron taken out of one atom in a supercell of 32 atoms, and the valence electrons relaxed (ΔSCF)", "program": "dft", "known_error": "In our tests without moments, this calculation in HSE06 put 15 measured lines of elements past Ti too low by 0.4 to 2.8 eV, so only differences between one element's crystals should be set against measurements."}, "notes": ["The hole leaves the supercell charged. The DFT code adds 0.23 eV for its periodic images, with the electrons' permittivity of 10.3 that it gives in r²SCAN.", "Counted from the valence band's top, an energy tells as much of that top as of the atom's charge, and a spectrum that is counted from the Fermi level would lie higher.", "The energies are the calculation's own, with no measured line to set their scale. In the supercell, the DFT code's search for a lower state of the electrons was off. Satellites, vibrations and surfaces are left out.", "The remaining notes are on the crystal's structure and ground state.", "The gap in r²SCAN is typically 20 to 30% too narrow, by our tests."], "values": {"binding_energy_from_the_valence_band_top_eV": 39.94, "counted_from": "the valence band's top"}, "structure": {"cell": {"a": 3.929, "c": 5.559}, "sites": [["Ga", "2g", 0, 0.5, 0.2585], ["As", "1a", 0, 0, 0], ["P", "1c", 0.5, 0.5, 0.5]], "relaxed_in": "r²SCAN", "starting_structure": "an ordered model of a disordered alloy, made by putting other elements into a structure from the Materials Project or the Crystallography Open Database and relaxing it with the learned potential PET-OMat"}, "ground_state": {"method": "r²SCAN", "program": "dft", "energy_above_hull_meV_per_atom": 8, "magnetic_order": "none"}, "notes_on_the_results": {"notes": ["The same calculation in plain r²SCAN gives 41.06 eV. Part of that difference is the core's own, and alike in all of the element's crystals."]}, "run_times": {"this_property": ["HSE06 single point (4 atoms, 128 k-points): 9 s on 16 vCPUs (AMD EPYC).", "r²SCAN DFPT permittivity and Born charges with their ground state (4 atoms, 216 k-points, 1,728-point k-mesh for the density and further k-points of its own for the field's response): 70 s on 4 vCPUs (AMD EPYC).", "pydefect, image-charge correction: 3 s on 4 vCPUs (AMD EPYC).", "HSE06 ΔSCF core-level binding energy from a ground state and a spin-polarised core-hole run (32 atoms, 16 k-points): 12 min on 16 vCPUs (AMD EPYC).", "r²SCAN single point (4 atoms, 128 k-points): 4 s on 4 vCPUs (AMD EPYC).", "r²SCAN ΔSCF core-level binding energy from a ground state and a spin-polarised core-hole run (32 atoms, 16 k-points): 38 s on 16 vCPUs (AMD EPYC).", "Together these used 3.4 vCPU-hours."]}}